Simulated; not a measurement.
{"formula": "Ni4Pd5Cu", "space_group": "P4/mmm", "property": "orbital make-up of the electronic states", "method": {"name": "r²SCAN, with Löwdin's projections of the states", "program": "our DFT code", "known_error": "In our tests on 61 crystals, our DFT code and VASP agreed within 0.05 eV on a centre and 1 point on a share nine times in ten, but another choice of orbitals often changes a share by 10 to 60% of itself, and typically moves a centre by 0.1 eV, or by 0.3 for an early metal's d and 0.7 for a metal's p."}, "notes": ["Our DFT code projects the states on free atoms' orbitals, made orthogonal by Löwdin's method, and our own script averages over energy, so counts and shares are approximate.", "A shell's centre is the mean energy of the middle 80% of its filled states, over all its element's atoms, and its marks are the means around their 10% and 90% points. Its count includes its share of the bonds, so a formally empty shell has one too.", "Energies are from the Fermi level, and states are counted down to −12 eV. A shell may have gaps between its marks, so its centre is a mean and needn't be a level. Weight in a distant band can pull a mark far out, and the centre too.", "Densities of states are of both spins, and are converged to about 5%, except beside narrow peaks and in dips. Those at the Fermi level are averaged over about 0.1 eV, so beside a steep edge they take in its tail.", "The rest of the states lies in shells that aren't named, such as most elements' outer s, or in no orbital, as between the atoms. Most metals' empty p shells aren't projected on, so their neighbours' counts and shares take in part of that weight.", "The remaining notes are on the crystal's structure and ground state.", "r²SCAN can give a metal moments that are too large, or that the real one lacks, and can choose the wrong order."], "caution": "The crystal's structure or ground state is in some doubt; see the notes after the results.", "values": {"filled_shells": {"Ni 3d": {"electrons_per_atom": 8.7, "centre_eV": -1.99, "lower_mark_eV": -4.1, "upper_mark_eV": -0.6}, "Pd 4d": {"electrons_per_atom": 9.3, "centre_eV": -3.17, "lower_mark_eV": -5.1, "upper_mark_eV": -1.0}, "Cu 3d": {"electrons_per_atom": 9.8, "centre_eV": -2.31, "lower_mark_eV": -4.0, "upper_mark_eV": -1.0}}, "states_at_the_fermi_level_per_eV_per_atom": 1.12, "mean_states_per_eV_per_atom_in_ranges_from_the_fermi_level": {"−1.5 to 0 eV": 1.77, "−0.3 to 0 eV": 1.01, "0 to 0.3 eV": 1.12, "0 to 1.5 eV": 0.54}, "shares_at_the_fermi_level_percent": {"Ni 3d": 59, "Pd 4d": 29, "Cu 3d": 2, "the rest": 10}, "states_at_the_fermi_level_per_eV_per_atom_of_its_element": {"Ni 3d": 1.66, "Pd 4d": 0.66, "Cu 3d": 0.21}}, "structure": {"cell": {"a": 2.705, "c": 17.765}, "sites": [["Ni", "2g", 0, 0, 0.0995], ["Ni", "2g", 0, 0, 0.2993], ["Pd", "1c", 0.5, 0.5, 0], ["Pd", "2h", 0.5, 0.5, 0.1997], ["Pd", "2h", 0.5, 0.5, 0.398], ["Cu", "1b", 0, 0, 0.5]], "relaxed_in": "r²SCAN", "starting_structure": "a calculated one from the Alexandria database"}, "ground_state": {"method": "r²SCAN", "program": "our DFT code", "energy_above_hull_meV_per_atom": 45, "magnetic_order": "ferromagnetic", "kind_of_order_is_decided_in_this_method": false}, "notes_on_the_results": {"notes": ["Within 1.5 eV of the Fermi level the density of states, per eV and atom and averaged over about 0.1 eV, is highest (2.79) at −1.25 eV. Within 1.5 eV of the Fermi level it is lowest (0.23) at the upper end of that range.", "The remaining notes are on the crystal's structure and ground state.", "The crystal's relaxation moved far from the starting structure.", "The magnetic order is undecided, since the lowest states are too close to rank with confidence."]}, "run_times": {"this_property": ["Our DFT code, r²SCAN single point with density of states (10 atoms, 507 k-points, 2,304-point k-mesh for the density of states, spin-polarised): 59 s on 16 vCPUs (Intel Xeon)."]}}